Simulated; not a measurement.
{"formula": "LiLaSiO4", "space_group": "P2_1/c", "property": "electric field gradients and quadrupole couplings", "method": {"name": "r²SCAN", "program": "dft", "known_error": "In our tests on 74 crystals, 83 quadrupole couplings of various elements lay typically 10% from the measured ones, and within 25% four times in five, though small ones can be far off."}, "notes": ["The gradients are for atoms at rest. Vzz is the tensor's principal value of largest size. A coupling is the size of eQVzz/h, for the isotope's tabulated quadrupole moment Q (Stone, IAEA, INDC(NDS)-0833, 2021). A site's number counts its element's sites in the structure's order.", "The remaining notes are on the crystal's structure and ground state.", "The gap in r²SCAN is typically 20 to 30% too narrow, by our tests."], "structure": {"cell": {"a": 5.602, "b": 6.43, "c": 11.29, "beta": 112.73}, "sites": [["Li", "4e", 0.0702, 0.1301, 0.4248], ["La", "4e", 0.4393, 0.6193, 0.6485], ["Si", "4e", 0.0858, 0.6533, 0.3558], ["O", "4e", 0.1651, 0.6629, 0.9641], ["O", "4e", 0.2046, 0.0625, 0.938], ["O", "4e", 0.2261, 0.143, 0.2234], ["O", "4e", 0.2272, 0.6621, 0.2528]], "relaxed_in": "r²SCAN", "starting_structure": "a guess, made by putting other elements into another crystal's structure, and relaxing or resizing it with learned potentials"}, "values": {"sites": {"Li": {"Vzz_1e21_V_per_m2": -0.2, "asymmetry": 0.46, "isotope": "7Li", "quadrupole_coupling_size_MHz": 0.198, "highest_NQR_line_MHz": 0.102}, "La": {"Vzz_1e21_V_per_m2": 7.59, "asymmetry": 0.23, "Vzz_axis": "at 47° to its shortest bond (to O)", "isotope": "139La", "quadrupole_coupling_size_MHz": 37.8, "highest_NQR_line_MHz": 8.06}, "Si": {"Vzz_1e21_V_per_m2": 1.76, "asymmetry": 0.47}, "O1": {"Vzz_1e21_V_per_m2": 4.22, "asymmetry": 0.03, "isotope": "17O", "quadrupole_coupling_size_MHz": 2.61, "highest_NQR_line_MHz": 0.784}, "O2": {"Vzz_1e21_V_per_m2": 4.1, "asymmetry": 0.51, "isotope": "17O", "quadrupole_coupling_size_MHz": 2.54, "highest_NQR_line_MHz": 0.727}, "O3": {"Vzz_1e21_V_per_m2": 4.48, "asymmetry": 0.2, "isotope": "17O", "quadrupole_coupling_size_MHz": 2.77, "highest_NQR_line_MHz": 0.824}, "O4": {"Vzz_1e21_V_per_m2": 4.38, "asymmetry": 0.3, "isotope": "17O", "quadrupole_coupling_size_MHz": 2.71, "highest_NQR_line_MHz": 0.8}}}, "ground_state": {"method": "r²SCAN", "program": "dft", "energy_above_hull_meV_per_atom": 22, "magnetic_order": "none"}, "run_times": {"this_property": ["r²SCAN single point with electric field gradients (28 atoms, 108 k-points): 21 s on 16 vCPUs (Intel Xeon)."]}}